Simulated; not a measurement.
{"formula": "Sr2GdCu2GaO7", "space_group": "Ima2", "property": "band gap and magnetic moments under pressure", "method": {"name": "r²SCAN, from cells of slightly less and more volume with the shape and atoms relaxed, at 0 K", "program": "dft", "known_error": "In our tests of r²SCAN on nine mostly stiff crystals without moments, the gap's dE/d ln V was on average 1.0 eV from the measured one and its dE/dP 7 meV per GPa, though a soft crystal's error per GPa can be many times that, and those tests say nothing of a magnet's slopes."}, "notes": ["The remaining notes are on the crystal's structure and ground state.", "r²SCAN can choose the wrong magnetic order, or give one to a crystal that really has none."], "caution": "Some of these results are doubtful; see the notes after them.", "values": {"gap_slope_with_pressure_meV_per_GPa": 1.9, "gap_slope_with_log_volume_eV": -0.24, "least_direct_gap_slope_with_log_volume_eV": -0.44, "log_moment_slope_with_log_volume": 0.05, "hydrostatic_bulk_modulus_GPa": 125}, "structure": {"cell": {"a": 22.939, "b": 5.489, "c": 5.39}, "sites": [["Sr", "8c", 0.1514, 0.0159, 0], ["Gd", "4a", 0, 0, -0.0029], ["Cu", "8c", 0.0727, 0.5008, -0.0031], ["Ga", "4b", 0.25, 0.57, 0.0386], ["O", "4b", 0.25, 0.6194, 0.3872], ["O", "8c", 0.0635, 0.2477, 0.7489], ["O", "8c", 0.066, 0.7511, 0.2455], ["O", "8c", 0.1764, 0.0432, 0.4747]], "relaxed_in": "r²SCAN", "starting_structure": "a calculated one from the Open Quantum Materials Database"}, "ground_state": {"method": "r²SCAN", "program": "dft", "energy_above_hull_meV_per_atom": 0, "band_gap_eV": 0.46, "magnetic_order": "antiferromagnetic", "kind_of_order_is_decided_in_this_method": false}, "notes_on_the_results": {"notes": ["With 2% less and more volume (steps of 0.02 in ln V), and the shape and atoms relaxed, in the same magnetic order, the pressure changes by +2.64 and −2.36 GPa, which is a bulk modulus of 125 GPa. Each 1% of volume changes a by 0.45%, b by 0.29% and c by 0.26%.", "The r²SCAN gap changes by +4 meV when squeezed and by −5 meV when stretched, so dE/d ln V is −0.24 eV and dE/dP is 1.9 meV per GPa.", "The least direct gap changes by +8 meV when squeezed and by −10 meV when stretched, so its dE/d ln V is −0.44 eV and its dE/dP is 3.5 meV per GPa.", "The integral of the spin density's size, which is 0.65 μB per atom, changes by −0.10% when squeezed and by +0.09% when stretched, so d ln m/d ln V is 0.05.", "A slope of under 1 eV in the volume is within the method's error, so even its sign is unsure.", "The remaining notes are on the crystal's structure and ground state.", "The magnetic order is undecided, since the lowest states are too close to rank with confidence.", "Without a U, the gap in r²SCAN of a compound with moments on an open d shell can be several times too narrow."]}, "run_times": {"this_property": ["r²SCAN relaxation in a fixed cell, 7 runs (26 atoms, 147 k-points, spin-polarised): from 2.3 min (2 steps) to 5.2 min (5 steps) on 16 vCPUs (AMD EPYC), summing to 31 min.", "r²SCAN single point with band energies, 3 runs (26 atoms, 147 k-points, bands at 52 k-points, spin-polarised): 1.8 min each on 16 vCPUs (AMD EPYC), summing to 5.3 min.", "Together these used 9.6 vCPU-hours."]}}